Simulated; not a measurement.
{"formula": "Ta2O5", "space_group": "C2/c", "property": "doping limits", "method": {"name": "r²SCAN supercells of the charged native defects, at one k-point, corrected for their size, and set against HSE06's band edges, with the energies of some that come near setting a limit from a larger supercell of 168 atoms", "program": "VASP 6.6.1, with our DFT code for the band edges and the permittivity, and pydefect 0.10.1 for the correction", "known_error": "Where two crystals' limits differed by 0.75 eV or more, the one with the lower value had reached the higher measured carrier density in 26 of 26 p-type pairs, mostly against three oxides, and 36 of 47 n-type ones, and in wide gaps the limits can be too hopeful by 0.7 eV or more."}, "notes": ["The limits are from vacancies of Ta and O; interstitial Ta and O; the antisites O on Ta and Ta on O. Net charges are in brackets, with any spin. With its electrons paired, each is taken at its usual charges, or, if it has none, at growing charges of both signs, up to one that is too great for it, and beyond 4 only as far as its ions' full charges lead. Unpaired electrons are tried where one of those states has a level for them. A listed state needn't be the defect's stable one anywhere in the gap, and at a high charge may include carriers that the host traps beside it. The supercell has 70 atoms, and its images lie 9.7 Å apart. There, at one mean-value k-point, away from Γ, VASP relaxed 64 defect structures with PBEsol, and then, with r²SCAN, each defect's best at each charge that it held. A relaxation stops, often at its first step in the second functional, once it is predicted to gain under 4 meV more in the first or 8 meV in the second, and that gain is counted. One that runs out of steps may have up to 50 meV left. The size correction (after Kumagai and Oba) uses a static permittivity of 20 to 47 by axis.", "A limit is the Fermi level at which the first of these native defects costs nothing, and says nothing of whether a dopant dissolves or is shallow.", "The remaining notes are on the crystal's structure and ground state.", "In a wide-gap oxide of Ti, V, Nb, Ta, Mo or W, the gap in r²SCAN is typically 0 to 15% below the measured edge of absorption, by our tests."], "structure": {"cell": {"a": 12.82, "b": 4.867, "c": 5.534, "beta": 103.83}, "sites": [["Ta", "8f", 0.1403, 0.2463, 0.2653], ["O", "4e", 0, 0.1032, 0.25], ["O", "8f", 0.1103, 0.4452, 0.975], ["O", "8f", 0.2049, 0.0707, 0.6276]], "relaxed_in": "r²SCAN", "starting_structure": "a calculated one from the Open Quantum Materials Database"}, "values": {"host_band_gap_eV": 4.69, "p_type_limit_above_valence_band_eV": 1.74, "n_type_limit_below_conduction_band_eV": -0.47, "growth_for_these_limits": "the best for each doping"}, "ground_state": {"method": "r²SCAN", "program": "our DFT code", "energy_above_hull_meV_per_atom": 0, "magnetic_order": "none"}, "notes_on_the_results": {"notes": ["Aligned by the mean electrostatic potential, HSE06's valence-band top lies 0.72 eV below r²SCAN's, and its conduction-band bottom 0.33 eV above r²SCAN's, whose gap is 3.64 eV with the supercell's settings. These values leave out spin–orbit coupling, which narrows the ground state's gap by 0.04 eV. HSE06 can make a gap this wide too narrow, and both limits too hopeful. In our tests the limits were up to 0.7 eV too hopeful in main-group oxides and nitrides, and the gaps fell shortest in salts, while those of titanates and a tantalate were about right. The chemical potentials are bounded by the crystal's competing phases, calculated in our DFT code with r²SCAN at 0 K, and by O₂ at 1000 K and 1 bar, with free energies from CODATA and the NIST-JANAF tables. Any lower form of its own formula is ignored.", "With r²SCAN, VASP also relaxed the defects that come within 0.2 eV of setting a limit in a larger supercell, of 168 atoms whose images lie 12.8 Å apart, and corrected them likewise. That changed their energies by +0.27 eV for interstitial Ta (5+), +0.88 eV for Ta on O (7+), +0.54 eV for the Ta vacancy (5−) and +0.22 eV for Ta on O (3−). The results include those changes, while the structures and the other defects' energies are the first cell's. The first cell alone gave a p-type limit of 1.79 eV and an n-type limit of −0.36 eV. In our tests, doubling the cell once more moved such defects' pinning levels by 0.03 eV on average, either way, and by 0.16 at most.", "p-type limit: 1.74 eV, counted from the valence-band top into the gap. With the Fermi level there, interstitial Ta (5+) costs nothing. This is in the growth that favours p-type doping most, with chemical potentials, counted from the elements at 0 K, of −8.07 eV for Ta and −1.10 eV for O, in equilibrium with O₂ gas at 1000 K and 1 bar.", "In that growth, with the Fermi level at the valence-band top, the formation energies, in the order in which the donors would pin it, are −8.69 eV for interstitial Ta (5+), −10.58 eV for Ta on O (7+), −2.74 eV for the O vacancy (2+), −5.27 eV for interstitial Ta (4+, spin 1/2), −7.03 eV for Ta on O (6+, spin 1/2), −4.14 eV for Ta on O (5+), −0.53 eV for Ta on O (4+, spin 1/2), 3.13 eV for Ta on O (3+), 6.56 eV for Ta on O (2+, spin 1/2) and 10.25 eV for Ta on O (+). Interstitial Ta (5+) has 6 O at 1.90 to 2.15 Å.", "n-type limit: −0.47 eV, counted from the conduction-band bottom into the gap, and so inside the band. Only with the Fermi level there would the Ta vacancy (5−) cost nothing. In a gap this wide, the error in that edge leaves it open whether n-type doping is hindered. This is in the growth that favours n-type doping most, with chemical potentials, counted from the elements at 0 K, of −0.11 eV for Ta and −4.28 eV for O, in equilibrium with solid Ta₄O₅ (structure by analogy). The limit depends on how stable solid Ta₄O₅ really is, for which only a predicted structure was used.", "In that growth, with the Fermi level at the conduction-band bottom, the formation energies, in the order in which the acceptors would pin it, are 2.33 eV for the Ta vacancy (5−), 2.17 eV for Ta on O (3−), 1.84 eV for interstitial O (2−), 2.08 eV for Ta on O (2−, spin 1/2), 4.81 eV for the Ta vacancy (4−, spin 1/2), 7.84 eV for O on Ta (5−), 9.48 eV for O on Ta (4−, spin 1/2), 2.54 eV for Ta on O (−), 11.94 eV for O on Ta (3−), 4.24 eV for interstitial O (−, spin 1/2), 13.78 eV for O on Ta (2−, spin 1/2) and 17.05 eV for O on Ta (−). Where a defect costs more at a greater charge, by these energies it never takes that charge with the Fermi level in the gap. Around the Ta vacancy (5−), its 6 nearest O (at first 1.84 to 2.15 Å away) move about 0.2 Å outwards.", "O on Ta (+) is left out, since it doesn't hold that charge here, and takes electrons from the valence band or from distant atoms. O on Ta (7−) and O on Ta (6−) are left out, since each doesn't hold that charge here, and gives electrons to the conduction band or to distant atoms. Whether a defect holds a charge was tested only in PBEsol or r²SCAN, so a state that is left out might be held with the Fermi level between r²SCAN's band edge and HSE06's. The n-type limit lies beyond r²SCAN's own band edge, so such a state could pin the Fermi level sooner."]}, "run_times": {"this_property": ["Our DFT code, r²SCAN single point (14 atoms, 60 k-points): 4 s on 4 vCPUs (AMD EPYC).", "Our DFT code, HSE06 single point with band energies (14 atoms, 36 k-points, bands at 7 k-points): 61 s on 16 vCPUs (AMD EPYC).", "Our DFT code, r²SCAN single point with band energies (14 atoms, 120 k-points, bands at 4 k-points): 8 s on 4 vCPUs (AMD EPYC).", "Our DFT code, r²SCAN DFPT Γ-point phonons, permittivity and Born charges with their ground state (14 atoms, 60 k-points, 60-point k-mesh for the density and further k-points of its own for the field's response): 23 s on 16 vCPUs (AMD EPYC).", "pydefect, finite-size charge corrections, 91 runs: 1 to 5 s each on 4 vCPUs, summing to 3.7 min.", "Its runs, timed or not, include those on the perfect crystal, and any on an element, but not those behind its hull of competing phases."]}}